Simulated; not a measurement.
{"formula": "Ca3NiCu3", "space_group": "C2/m", "property": "plasma frequency and Fermi velocity", "method": {"name": "r²SCAN", "program": "The DFT code and BoltzTraP2 26.3.1", "known_error": "In our tests on 28 metals, its plasma frequencies missed the measured ones by 13% in the median and were mostly too high, most of all in the magnets Fe and FeSn, at 1.7 and 2.6 times the measured."}, "notes": ["BoltzTraP2 interpolated the bands from 4591 irreducible k-points. The sums over the Fermi surface are at 300 K, without spin–orbit coupling. The plasma frequency is Drude's, unscreened. All electrons are taken to have one mean free path λ, which isn't calculated. Correlations that make electrons heavier are left out."], "values": {"plasma_frequency_eV": 3.25, "rms_fermi_velocity_1e5_m_per_s": 4.36, "resistivity_times_mean_free_path_1e-16_ohm_m2": 22.3, "lowest_plasma_frequency_eV": 2.65, "highest_plasma_frequency_eV": 3.7, "resistivity_times_mean_free_path_along_best_axis_1e-16_ohm_m2": 18.1, "resistivity_times_mean_free_path_along_worst_axis_1e-16_ohm_m2": 30.7}, "structure": {"cell": {"a": 10.536, "b": 4.046, "c": 14.507, "beta": 107.46}, "sites": [["Ca", "4i", 0.0158, 0, 0.3872], ["Ca", "4i", 0.1109, 0, 0.9218], ["Ca", "4i", 0.2422, 0, 0.2369], ["Ni", "4i", 0.2791, 0, 0.6234], ["Cu", "4i", 0.3024, 0, 0.4638], ["Cu", "4i", 0.4094, 0, 0.9231], ["Cu", "4i", 0.46, 0, 0.7685]], "relaxed_in": "r²SCAN", "starting_structure": "a calculated one from the Alexandria database"}, "ground_state": {"method": "r²SCAN", "program": "dft", "energy_above_hull_meV_per_atom": 35, "magnetic_order": "none"}, "notes_on_the_results": {"notes": ["The plasma frequency is 3.70 eV normal to the ab plane, 3.31 along b and 2.65 along a, with a root mean square of 3.25. On their own k-mesh, these sums have 0.45 states per eV and atom at the Fermi level.", "The resistivity times λ is 18.1 × 10⁻¹⁶ Ω m² at 5° from the normal to the ab plane, 21.6 along b and 30.7 at 5° from a, with a harmonic mean of 22.3."]}, "run_times": {"this_property": ["r²SCAN single point with band energies, 15 runs (14 atoms, 200 k-points): from 20 s (bands at 82 k-points) to 59 s (bands at 782 k-points) on 16 vCPUs, summing to 11 min.", "BoltzTraP2, band interpolation and Boltzmann transport, 4 runs (14 atoms, 7 bands): from 3 s (82 irreducible k-points) to 14 s (1,564 irreducible k-points) on 4 vCPUs (AMD EPYC), summing to 25 s.", "BoltzTraP2, band interpolation and Boltzmann transport (14 atoms, 7 bands, 4,591 irreducible k-points): 46 s on 32 vCPUs (AMD EPYC).", "Together these used 3.4 vCPU-hours."]}}